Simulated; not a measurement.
{"material": "amorphous SiO₂/largely crystalline HfO₂ with an oxide layer of 50% Ga and 50% Yb", "family": "dipole layers between amorphous silica and largely crystalline hafnia", "design": {"dopant": "Ga", "codopant": "Yb", "share": 50}, "added_cations_1e14_per_cm2": {"Ga": 3.63, "Yb": 3.63}, "method": "Learned potentials made this structure. NEP89 quenched the two films, and PET-MAD relaxed them, and then, with every mass set to 25 u, melted the middle of the stack at 5000 K, held it at 3200 K for 4.5 ps, cooled it to 1400 K in 9 ps and then to 100 K, and relaxed it. r²SCAN in VASP at 420 eV (PAW, Γ point, dipole correction) then relaxed it for up to 12 steps, towards 0.12 eV/Å. Atoms tagged 0 stayed where the potentials put them, and those tagged 2 moved as one body. A threshold shift is the vacuum step of a blank, which is the same stack with a layer of HfO₂, less this stack's. The learned potential is poor for open 4f shells, so it melted Lu in place of Yb, and only the DFT relaxation tells the two apart. There Yb is trivalent, with its 4f electrons held in the core, so their levels are left out of the gap. Our DFT code has no PAW file of Eu, Gd or Yb with 4f in the core, so VASP calculated these cells. The undoped ones are our DFT code's.", "check_against_measurements": "This method missed its check: for six elements, differences between mean shifts were 0.32 V off, where 0.25 was allowed and predicting no change gives 0.44. That supports a large change's direction, and not its size. The other quantities are unchecked. No measured shift was compared for Ga. No measured shift was compared for Yb.", "limits": "There is no silicon channel, gate metal or fixed charge, and the layer was put at the interface by hand. The potentials have no explicit long-range electrostatics. PET-MAD's energies favour large dipoles more than r²SCAN's do, so it probably exaggerates differences between layers. The slab's free faces can set its gap. The melt's height is fixed by an assumed volume for each oxide, which the added thickness mostly repeats.", "note": "This is one small glass. Its step scatters from glass to glass by 0.6 to 1.2 V, depending on the layer, so only the mean of many is a prediction. A state's shares are of its weight inside VASP's PAW spheres, and another division would give other shares.", "zero_of_the_shifts": "The blank only adds HfO₂ to HfO₂, which should shift nothing, yet its vacuum step lies 0.26 ± 0.05 V from that of the stack with no layer, for an unknown cause. So the zero of these shifts is unsure by about that much, and those from the blank were mostly more negative than the measured ones.", "threshold_shift_of_all_cells_V": {"mean": 0.029, "standard_error": 0.077, "cells": 128, "mean_from_the_stack_with_no_layer": 0.294}, "r2SCAN": {"vacuum_step_hafnia_less_silica_eV": -0.523, "slab_gap_eV": 4.078, "highest_filled_state_shares": {"O": 0.92, "Si": 0.0, "Hf": 0.06, "Yb": 0.0, "Ga": 0.02}, "lowest_empty_state_shares": {"O": 0.35, "Si": 0.06, "Hf": 0.27, "Yb": 0.13, "Ga": 0.18}, "threshold_shift_V": -0.996, "largest_force_left_eV_per_angstrom": 0.208, "dopants": {"Ga": {"effective_coordination_number": 4.07, "oxygen_bond_angstrom": 1.868, "share_of_its_oxygens_on_Si": 0.31, "share_of_its_oxygens_on_Hf": 0.69}, "Yb": {"effective_coordination_number": 4.3, "oxygen_bond_angstrom": 2.147, "share_of_its_oxygens_on_Si": 0.67, "share_of_its_oxygens_on_Hf": 0.33}}, "Si_O_Si_bridges": 40, "oxygens_on_one_Si": 16, "O_O_bonds": 0}, "structure_from_the_learned_potentials": {"cell_angstrom": [10.5, 10.5, 29.0], "elements": "O Si O Si O O O Si O O Si Si O O Si Si O Si O Si O O O O O O Si O O Si Si O Si O O O O O O O O O Si O Si Si Si Si O O O O O O O O Si Si O O O O Si Si O O Si O O O O Si O O Hf O Hf O O O O O O O Hf Hf O Hf O O O O O O O O O O O Hf O Hf O O O Hf Hf O Hf O Hf O O O O Hf O O O O O Hf Hf Hf O Hf O Hf O O O O O Hf Hf O Hf Hf Hf O Hf O Hf O Yb Yb O Yb Ga O O O O Ga O Yb O O O O O Ga Ga O", "tags": "10011010111001110001011000111001110010000001100101111000100010110011111012112111111111122212211122222221211122212221212122211111222121122221112211111111111111111111", "positions_angstrom": [[8.109, 1.743, 11.368], [8.084, 5.656, 6.596], [2.458, 1.23, 7.793], [9.998, 4.013, 11.574], [3.989, 6.357, 9.974], [4.621, 7.228, 5.501], [2.411, 2.97, 9.898], [8.967, 0.831, 7.181], [3.826, 8.951, 11.024], [6.028, 7.782, 10.32], [1.782, 2.001, 11.068], [7.81, 8.662, 6.798], [7.625, 8.585, 8.431], [9.0, 6.742, 10.893], [4.555, 7.526, 10.958], [6.541, 9.088, 9.515], [8.011, 5.58, 8.225], [2.859, 3.557, 5.763], [8.404, 7.239, 6.269], [10.396, 6.804, 11.785], [5.014, 1.647, 7.239], [8.824, 4.008, 12.716], [6.595, 3.963, 11.419], [6.356, 9.006, 6.166], [0.539, 3.223, 7.961], [4.599, 8.04, 7.965], [6.518, 2.348, 11.182], [9.324, 4.315, 10.116], [0.052, 7.584, 13.184], [5.016, 5.669, 5.915], [3.93, 6.607, 8.391], [7.166, 9.937, 10.731], [1.216, 7.4, 9.235], [10.284, 1.836, 14.298], [9.648, 1.973, 6.232], [4.716, 5.544, 7.493], [0.387, 2.687, 11.568], [10.43, 6.488, 8.949], [6.643, 5.344, 5.831], [5.637, 10.237, 8.754], [2.336, 6.854, 8.149], [2.965, 3.714, 7.375], [6.07, 1.26, 8.386], [5.694, 1.506, 12.241], [6.224, 1.107, 16.522], [10.417, 3.417, 6.442], [4.815, 8.59, 6.435], [2.198, 2.441, 16.92], [9.85, 0.458, 8.475], [9.755, 10.016, 10.898], [8.33, 10.393, 13.095], [1.395, 0.692, 10.211], [1.257, 7.344, 10.924], [3.967, 4.629, 5.168], [7.546, 1.38, 7.739], [0.984, 8.976, 9.04], [8.382, 0.104, 11.508], [3.644, 0.997, 6.65], [3.87, 9.921, 6.22], [9.304, 4.615, 6.212], [2.664, 1.523, 12.314], [1.226, 3.705, 5.46], [9.074, 5.794, 9.481], [7.251, 4.58, 12.778], [8.76, 9.914, 6.393], [3.258, 1.998, 5.404], [0.238, 10.277, 9.62], [5.54, 10.205, 16.867], [6.001, 2.212, 9.663], [4.316, 6.894, 12.448], [5.818, 8.885, 13.775], [2.073, 2.758, 8.327], [9.957, 3.564, 18.419], [3.202, 9.066, 22.01], [7.91, 3.838, 18.473], [8.416, 7.949, 20.223], [1.45, 7.952, 22.295], [1.329, 7.866, 20.185], [0.804, 10.463, 19.369], [1.59, 2.328, 20.215], [10.009, 6.021, 16.256], [6.913, 1.759, 17.929], [4.945, 2.401, 20.101], [3.086, 10.041, 18.3], [3.344, 1.085, 19.699], [2.948, 6.709, 19.62], [4.869, 7.618, 20.07], [10.201, 0.039, 23.398], [8.449, 4.137, 23.824], [4.948, 4.136, 23.832], [5.302, 2.26, 15.895], [8.452, 1.331, 23.773], [1.453, 9.391, 23.822], [6.572, 7.797, 18.05], [0.019, 8.59, 17.616], [6.277, 4.734, 19.273], [10.2, 9.067, 22.009], [8.449, 9.389, 23.824], [4.95, 6.58, 23.774], [3.202, 5.286, 23.4], [10.197, 1.29, 21.813], [3.202, 0.036, 23.401], [1.447, 6.581, 23.767], [8.316, 2.519, 20.121], [1.446, 1.332, 23.77], [10.326, 1.782, 19.514], [10.114, 8.833, 19.547], [2.791, 9.586, 13.583], [6.701, 0.037, 23.4], [3.203, 3.817, 22.009], [8.449, 2.701, 22.298], [7.478, 4.152, 16.598], [6.696, 3.818, 22.011], [3.202, 1.29, 21.818], [4.951, 9.388, 23.827], [10.287, 7.761, 15.471], [6.695, 6.54, 21.818], [3.358, 4.887, 19.737], [6.698, 9.068, 22.008], [8.646, 5.705, 18.819], [10.2, 6.539, 21.814], [8.449, 7.952, 22.298], [6.699, 5.286, 23.402], [2.864, 5.799, 16.516], [8.466, 8.324, 15.21], [1.373, 10.195, 17.272], [1.984, 6.921, 15.108], [4.928, 8.865, 18.222], [1.453, 4.139, 23.824], [3.202, 6.54, 21.816], [4.954, 1.331, 23.776], [2.504, 1.173, 15.936], [8.452, 6.578, 23.768], [5.771, 4.191, 15.723], [6.946, 6.681, 19.577], [10.201, 3.815, 22.009], [4.95, 7.95, 22.299], [1.452, 2.701, 22.297], [10.201, 5.287, 23.397], [8.757, 0.045, 19.497], [6.968, 0.867, 19.786], [5.215, 10.366, 19.669], [4.949, 2.7, 22.301], [6.699, 1.292, 21.816], [8.376, 1.982, 13.908], [2.336, 7.678, 13.181], [7.056, 6.124, 13.07], [1.488, 0.748, 14.153], [4.563, 3.874, 18.927], [6.752, 3.636, 13.987], [4.498, 4.641, 17.217], [4.827, 5.938, 15.05], [3.623, 7.356, 17.724], [5.627, 7.024, 13.802], [2.076, 3.891, 16.267], [4.333, 10.402, 12.463], [1.554, 5.949, 18.112], [7.374, 0.718, 15.401], [0.837, 1.667, 17.581], [3.318, 2.392, 18.139], [0.804, 9.602, 15.433], [7.385, 9.524, 14.508], [10.327, 5.349, 17.89], [0.414, 5.268, 12.012]]}, "structure_after_r2SCAN": {"cell_angstrom": [10.5, 10.5, 29.0], "elements": "O Si O Si O O O Si O O Si Si O O Si Si O Si O Si O O O O O O Si O O Si Si O Si O O O O O O O O O Si O Si Si Si Si O O O O O O O O Si Si O O O O Si Si O O Si O O O O Si O O Hf O Hf O O O O O O O Hf Hf O Hf O O O O O O O O O O O Hf O Hf O O O Hf Hf O Hf O Hf O O O O Hf O O O O O Hf Hf Hf O Hf O Hf O O O O O Hf Hf O Hf Hf Hf O Hf O Hf O Yb Yb O Yb Ga O O O O Ga O Yb O O O O O Ga Ga O", "tags": "10011010111001110001011000111001110010000001100101111000100010110011111012112111111111122212211122222221211122212221212122211111222121122221112211111111111111111111", "positions_angstrom": [[8.078, 1.77, 11.354], [8.084, 5.656, 6.596], [2.458, 1.23, 7.793], [9.972, 4.007, 11.589], [3.985, 6.382, 9.977], [4.621, 7.228, 5.501], [2.401, 2.967, 9.904], [8.967, 0.831, 7.181], [3.879, 9.018, 10.978], [6.032, 7.78, 10.318], [1.766, 2.0, 11.078], [7.81, 8.662, 6.798], [7.625, 8.585, 8.431], [9.003, 6.752, 10.889], [4.547, 7.562, 10.953], [6.543, 9.093, 9.526], [8.011, 5.58, 8.225], [2.859, 3.557, 5.763], [8.404, 7.239, 6.269], [10.396, 6.808, 11.786], [5.014, 1.647, 7.239], [8.788, 4.005, 12.725], [6.566, 3.98, 11.413], [6.356, 9.006, 6.166], [0.539, 3.223, 7.961], [4.599, 8.04, 7.965], [6.492, 2.366, 11.175], [9.311, 4.316, 10.124], [0.04, 7.578, 13.192], [5.016, 5.669, 5.915], [3.93, 6.607, 8.391], [7.175, 9.937, 10.742], [1.217, 7.398, 9.238], [10.222, 1.83, 14.347], [9.648, 1.973, 6.232], [4.716, 5.544, 7.493], [0.37, 2.686, 11.579], [10.43, 6.488, 8.949], [6.643, 5.344, 5.831], [5.637, 10.237, 8.754], [2.336, 6.854, 8.149], [2.965, 3.714, 7.375], [6.07, 1.26, 8.386], [5.655, 1.519, 12.224], [6.056, 1.097, 16.524], [10.417, 3.417, 6.442], [4.815, 8.59, 6.435], [1.977, 2.416, 16.935], [9.85, 0.458, 8.475], [9.748, 10.052, 10.918], [8.306, 10.463, 13.12], [1.386, 0.701, 10.205], [1.259, 7.333, 10.925], [3.967, 4.629, 5.168], [7.546, 1.38, 7.739], [0.984, 8.976, 9.04], [8.366, 0.142, 11.523], [3.644, 0.997, 6.65], [3.87, 9.921, 6.22], [9.304, 4.615, 6.212], [2.618, 1.502, 12.341], [1.226, 3.705, 5.46], [9.071, 5.797, 9.486], [7.22, 4.609, 12.766], [8.76, 9.914, 6.393], [3.258, 1.998, 5.404], [0.231, 10.277, 9.626], [5.354, 10.2, 16.877], [5.987, 2.227, 9.651], [4.286, 6.946, 12.444], [5.788, 8.94, 13.736], [2.073, 2.758, 8.327], [9.722, 3.522, 18.428], [2.981, 9.046, 21.993], [7.69, 3.798, 18.486], [8.194, 7.924, 20.212], [1.228, 7.931, 22.278], [1.114, 7.873, 20.184], [0.551, 10.425, 19.344], [1.369, 2.289, 20.207], [9.818, 5.98, 16.256], [6.701, 1.754, 17.944], [4.734, 2.385, 20.101], [2.872, 10.033, 18.318], [3.151, 1.074, 19.704], [2.741, 6.713, 19.651], [4.653, 7.628, 20.077], [9.979, 0.018, 23.381], [8.228, 4.116, 23.807], [4.727, 4.115, 23.815], [5.162, 2.247, 15.841], [8.23, 1.31, 23.756], [1.231, 9.37, 23.805], [6.341, 7.774, 18.056], [-0.166, 8.556, 17.605], [6.069, 4.716, 19.247], [9.978, 9.046, 21.992], [8.228, 9.368, 23.807], [4.728, 6.558, 23.758], [2.98, 5.266, 23.383], [9.976, 1.268, 21.797], [2.981, 0.015, 23.384], [1.226, 6.56, 23.75], [8.088, 2.489, 20.124], [1.225, 1.311, 23.754], [10.112, 1.743, 19.523], [9.898, 8.804, 19.536], [2.758, 9.531, 13.576], [6.479, 0.016, 23.384], [2.981, 3.796, 21.992], [8.227, 2.68, 22.281], [7.278, 4.124, 16.614], [6.475, 3.797, 21.994], [2.98, 1.269, 21.801], [4.729, 9.367, 23.811], [10.183, 7.714, 15.505], [6.473, 6.52, 21.802], [3.199, 4.903, 19.675], [6.476, 9.047, 21.991], [8.423, 5.67, 18.836], [9.978, 6.518, 21.797], [8.227, 7.931, 22.281], [6.477, 5.265, 23.385], [2.632, 5.762, 16.627], [8.377, 8.293, 15.186], [1.172, 10.172, 17.288], [1.834, 6.882, 15.195], [4.715, 8.858, 18.233], [1.232, 4.118, 23.807], [2.98, 6.519, 21.8], [4.732, 1.31, 23.76], [2.301, 1.15, 15.954], [8.23, 6.557, 23.751], [5.619, 4.193, 15.674], [6.734, 6.659, 19.574], [9.98, 3.794, 21.992], [4.729, 7.929, 22.282], [1.23, 2.68, 22.28], [9.98, 5.266, 23.38], [8.528, 0.013, 19.501], [6.757, 0.844, 19.792], [5.01, 10.356, 19.662], [4.728, 2.679, 22.284], [6.477, 1.271, 21.8], [8.317, 2.035, 13.992], [2.311, 7.6, 13.292], [7.048, 6.167, 13.0], [1.382, 0.666, 14.145], [4.373, 3.842, 18.874], [6.695, 3.696, 13.988], [4.307, 4.617, 17.147], [4.812, 5.966, 14.995], [3.409, 7.343, 17.761], [5.635, 7.063, 13.78], [1.828, 3.882, 16.329], [4.313, 10.393, 12.496], [1.322, 5.943, 18.164], [7.273, 0.721, 15.454], [0.635, 1.639, 17.608], [3.116, 2.367, 18.141], [0.698, 9.549, 15.433], [7.352, 9.56, 14.507], [10.104, 5.308, 17.901], [0.391, 5.265, 12.022]]}, "run_times": ["melt and quench of 2 cells with the learned potential PET-MAD, 64 runs (164 atoms): 2,583 to 5,877 s each on 4 vCPUs (AMD EPYC, Intel Xeon).", "r²SCAN relaxation in VASP, 128 runs (164 atoms): 961 to 6,635 s each on 16 vCPUs (AMD EPYC, Intel Xeon).", "HSE06 single point in VASP, 4 runs (164 atoms): 1,147 to 1,885 s each on 16 vCPUs (AMD EPYC, Intel Xeon)."]}